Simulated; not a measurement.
{"property": "formation energy and charge levels of a defect in a 2D semiconductor or insulator", "host": "monolayer h-BN (honeycomb)", "formula": "BN", "defect": "an adatom of Au", "symbol": "Au_ad", "series": ["Adatoms on monolayer h-BN, with what is put in changing", "Monolayers with Au as an adatom, with the host changing"], "method": "Plane-wave PAW DFT in our DFT code, on a free-standing monolayer that repeats only in its plane, with no symmetry and no vibrations. r²SCAN+rVV10 made 68 rough relaxations in a cell of 50 sites at one k-point, from different sites, remade bonds, random moves and net spins, and from the lowest neutral shapes among 120 relaxations in the learned potential PET-MAD and in another. r²SCAN+rVV10 relaxed the lowest few at each charge in the main cell of 162 sites at Γ, and HSE06, which has no dispersion here, relaxed the lowest few of those, and each charge's shape at the next. r²SCAN+rVV10 also tried HSE06's lowest. rev-vdW-DF2 relaxed only r²SCAN+rVV10's lowest, or failing that HSE06's. Each of these three functionals has its own lattice, which is held. Forces were brought under 0.025 eV/Å. The charges from −2 to +2 were tried. The screened hybrid is a single point on HSE06's structure. It is r²SCAN with a share of exact exchange that follows the sheet's calculated screening, from 18% at short range to 100% at long range. Spin–orbit coupling is only in the values that name it, which are single points with any moment along the normal. Each listed charge's lowest state in the main cell was tested by our DFT code's search for lower electronic states. A charged cell is corrected to a lone defect by our own form of the dielectric-slab correction (after Komsa and others, Phys. Rev. X 4, 031044), with r²SCAN+rVV10's static polarisabilities and the far atoms' potentials.", "lab_check_and_known_error": "This kind missed its lab check for levels, sites and ionisation energies, and passed it for the type of doping. The levels were measured by tunnelling in Mo and W dichalcogenides on substrates, while these sheets are free, and are themselves uncertain by 0.1 to 0.35 eV. With spin–orbit shifts added, HSE06's one-electron levels missed 21 measured depths by 0.30 eV on average (14% of the gap, against a mark of 10%), mostly by being shallower, and ordered 87% of clearly different pairs rightly. Its charge transition levels missed 12 by 0.29 eV (15%), the screened hybrid's by 0.27 (14%), and both ordered only 55% rightly. HSE06 had the measured type of doping in 24 of 26 cases, and the site, shape or spin in 10 of 14, some of them measured on thicker crystals, and two hosts' ionisation energies missed by 3% on average. Before doubtful measurements were set aside those were 25 of 29, 10 of 15 and, for three hosts, 6%. No formation energy was checked against a measurement. In r²SCAN+rVV10, and mostly in Mo and W dichalcogenides, a cell about twice as large moved formation energies and levels by 0.02 eV on average (under 1% of the mean energy or gap), though a shallow carrier's can move by 0.2. In that functional VASP repeated 49 formation energies to 0.02 eV on average (0.7% of their mean size), and 99 levels to under 0.01 eV (0.3% of the gap). In 59 cases from across this kind, a search with three times the starts found an HSE06 state that was over 0.1 eV lower (4% of a typical gap) at 10 of 195 charges, by up to 0.85 eV, though at none in a Mo or W dichalcogenide.", "definitions": "A defect counts as named while its guests stay near their sites and no other atom leaves its own by most of a bond. Other defects of the same atoms, such as swaps, weren't searched in full. Charge transition levels are thermodynamic, between the lowest shapes and spins found at each charge, and include the weakly screened energy of charging a sheet in vacuum. Of the band gaps, only the screened hybrid's and G₀W₀'s have that energy too, so a level just beyond another method's edge (a negative depth) can be inside a free sheet's gap. The screened hybrid's depths can be a few tenths of an eV too large, as its gap is mostly wider than G₀W₀'s and lacks spin–orbit coupling. A substrate or a dielectric would narrow the gap, and make donors and acceptors shallower. A carrier spreads over the cell if its mean weight on the outer half of the atoms is over 60% of that on all. A charge that is only such a carrier isn't counted, and a method that doesn't hold a charge has no value for its levels. A defect that is positive at mid-gap acts as a donor, and one that is negative as an acceptor, while a neutral one may still be a deep trap. There two charges are given where a level lies within 0.1 eV, and a neutral defect's spread carrier counts as given up. The screening length is 2π times the in-plane polarisability. One-electron levels are Kohn–Sham eigenvalues above that method's valence band, aligned by the far atoms with no charge correction. They're among the ten bands on either side of the last filled one, less those that spread over the cell. Without spin or spin–orbit coupling each holds two electrons. HSE06's solid reservoirs have r²SCAN+rVV10's cells, which are scaled to its own minimum unless they hold layers, chains or molecules. In a limit that is rich in one of the host's elements, the monolayer sets the other's, and no further compound is considered. A method in which the monolayer is unstable against its elements has no such limits. Heights count from the bent sheet, and nearest atoms are in Å from the defect's middle, with z along the normal. Moments are Hirshfeld's. A small v is a vacancy.", "notes": ["The bottom of this sheet's conduction band is a weakly bound state near the vacuum level, so depths from it are less sure.", "Au_ad(0) is counted, in r²SCAN+rVV10 and the runs that start from it, with another shape. There: One Au lies 2.43 Å from the sheet's middle plane, in line with a site of N along the normal, with 1 N at 2.39 Å.", "At the charge +2, r²SCAN+rVV10 didn't hold a further hole at the defect.", "At the charge -2, r²SCAN+rVV10 didn't hold a further electron at the defect."], "host_values": {"lattice_constants_Å": {"HSE06": [2.495], "r²SCAN+rVV10": [2.499], "rev-vdW-DF2": [2.509]}, "bonds_in_HSE06_Å": {"B–N": [1.44]}, "band_gap_eV": {"HSE06": 5.67, "screened hybrid": 7.72, "r²SCAN+rVV10": 5.21, "rev-vdW-DF2": 4.36, "r²SCAN+rVV10 with spin–orbit coupling": 5.21, "G₀W₀ from r²SCAN, on HSE06's structure": 7.34}, "valence_band_from_the_vacuum_eV": {"HSE06": -6.57, "screened hybrid": -7.85, "r²SCAN+rVV10": -6.04, "rev-vdW-DF2": -5.97, "r²SCAN+rVV10 with spin–orbit coupling": -6.04}, "static_screening_length_in_r²SCAN+rVV10_Å": 8.6, "formation_energy_eV_per_formula_unit": {"HSE06": -2.67, "r²SCAN+rVV10": -2.69, "rev-vdW-DF2": -2.55}}, "formation_energy_when_neutral_eV": {"caution": "Some of these results are doubtful; see the notes after them.", "from fcc Au": {"HSE06": 2.87, "r²SCAN+rVV10": 3.27, "rev-vdW-DF2": 2.99}, "notes_on_the_results": {"caution": ["At the charge 0, r²SCAN+rVV10 has another shape or spin than HSE06, and rev-vdW-DF2 starts from that."]}}, "energy_released_as_the_free_neutral_atom_joins_the_sheet_eV": {"HSE06": 0.05, "r²SCAN+rVV10": 0.55, "rev-vdW-DF2": 0.38}, "charge_with_the_Fermi_level_at_mid_gap": {"HSE06": "0", "screened hybrid": "0", "r²SCAN+rVV10": "0", "rev-vdW-DF2": "0"}, "charges_stable_within_the_gap": {"HSE06": [1, 0, -1], "screened hybrid": [1, 0, -1]}, "charge_transition_levels": [{"transition": "(+1/0)", "caution": "Some of these results are doubtful; see the notes after them.", "from_the_vacuum_eV": {"HSE06": -6.2, "screened hybrid": -6.32, "r²SCAN+rVV10": -6.25, "rev-vdW-DF2": -6.26, "r²SCAN+rVV10 with spin–orbit coupling": -6.24}, "above_the_valence_band_eV": {"HSE06": 0.37, "screened hybrid": 1.53, "r²SCAN+rVV10": -0.2, "rev-vdW-DF2": -0.29, "r²SCAN+rVV10 with spin–orbit coupling": -0.2}, "below_the_conduction_band_eV": {"HSE06": 5.3, "screened hybrid": 6.19, "r²SCAN+rVV10": 5.41, "rev-vdW-DF2": 4.65, "r²SCAN+rVV10 with spin–orbit coupling": 5.4}, "notes_on_the_results": {"caution": ["At the charge 0, r²SCAN+rVV10 has another shape or spin than HSE06, and rev-vdW-DF2 starts from that."]}}, {"transition": "(0/-1)", "caution": "Some of these results are doubtful; see the notes after them.", "from_the_vacuum_eV": {"HSE06": -2.9, "screened hybrid": -2.96, "r²SCAN+rVV10": -3.09, "rev-vdW-DF2": -3.47, "r²SCAN+rVV10 with spin–orbit coupling": -3.08}, "above_the_valence_band_eV": {"HSE06": 3.67, "screened hybrid": 4.89, "r²SCAN+rVV10": 2.95, "rev-vdW-DF2": 2.5, "r²SCAN+rVV10 with spin–orbit coupling": 2.96}, "below_the_conduction_band_eV": {"HSE06": 2.0, "screened hybrid": 2.83, "r²SCAN+rVV10": 2.25, "rev-vdW-DF2": 1.86, "r²SCAN+rVV10 with spin–orbit coupling": 2.25}, "notes_on_the_results": {"caution": ["At the charge 0, r²SCAN+rVV10 has another shape or spin than HSE06, and rev-vdW-DF2 starts from that."]}}], "agreement_of_the_methods": "HSE06, r²SCAN+rVV10 and rev-vdW-DF2 agree on the sign of the formation energy from the elements, and span 0.40 eV, or 12% of the largest. HSE06, screened hybrid, r²SCAN+rVV10 and rev-vdW-DF2 agree on its charge at mid-gap. From the vacuum, the 4 functionals' (+1/0) levels span 0.12 eV, or 2% of HSE06's gap. From the vacuum, the 4 functionals' (0/-1) levels span 0.57 eV, or 10% of HSE06's gap.", "states": [{"charge": 1, "method": "HSE06", "net_spin_μB": 0, "structure": "One Au lies 2.33 Å from the sheet's middle plane, in line with a site of N along the normal, with 1 N at 2.09 Å. The sheet bends by 0.3 Å across the cell.", "Bader_charges_e": ["Au +0.51"], "one_electron_levels_in_the_gap_eV": {"HSE06": ["0.88: empty, 78% on Au, 16% on N, 6% on B", "4.58 (×2): empty, 48% on Au, 30% on B, 22% on N", "5.46: empty, 70% on B, 26% on N"], "r²SCAN+rVV10 with spin–orbit coupling": ["0.15 (×2): empty", "3.77 (×2): empty", "4.15 (×2): empty", "4.74 (×2): empty", "5.00 (×4): empty"]}, "charge_correction_eV": 0.99, "nearest_atoms": ["Au 0.00 0.00 2.61", "N 0.00 0.00 0.52", "B 1.29 0.75 0.29", "B 0.00 -1.49 0.29", "B -1.30 0.75 0.29"]}, {"charge": 0, "method": "HSE06", "net_spin_μB": 1, "structure": "One Au lies 2.82 Å from the sheet's middle plane, in line with a site of N along the normal, with 1 N at 2.78 Å and 3 B at 3.16 Å.", "largest_moments_μB": ["Au 0.86", "N 0.06"], "Bader_charges_e": ["Au -0.04"], "one_electron_levels_in_the_gap_eV": {"HSE06": ["0.93: up, filled, 85% on Au, 10% on N, 5% on B", "2.68: down, empty, 84% on Au, 10% on N, 6% on B"], "r²SCAN+rVV10 with spin–orbit coupling": ["0.03: filled", "0.16: filled", "0.92: filled", "2.36: empty", "4.98: empty", "5.19 (×2): empty"]}, "nearest_atoms": ["Au 0.00 0.00 2.87", "N 0.01 0.00 0.08", "B -1.24 0.72 0.06", "B 0.01 -1.45 0.06", "B 1.27 0.72 0.06"]}, {"charge": -1, "method": "HSE06", "net_spin_μB": 0, "structure": "One Au lies 2.60 Å from the sheet's middle plane, in line with a site of B along the normal, with 1 B at 2.30 Å. The sheet bends by 0.2 Å across the cell.", "Bader_charges_e": ["Au -0.68"], "one_electron_levels_in_the_gap_eV": {"HSE06": ["0.30 (×2): filled, 80% on N, 13% on B, 8% on Au", "0.98: filled, 72% on Au, 22% on N, 6% on B", "1.11 (×2): filled, 91% on Au, 6% on N", "1.27 (×2): filled, 91% on Au, 7% on N", "3.05: filled, 74% on Au, 15% on N, 10% on B"], "r²SCAN+rVV10 with spin–orbit coupling": ["0.23 (×2): filled", "0.26 (×2): filled", "0.52 (×2): filled", "0.57 (×2): filled", "1.62 (×2): filled", "1.92 (×2): filled", "2.04 (×2): filled", "2.55 (×2): filled"]}, "charge_correction_eV": 1.02, "nearest_atoms": ["Au 0.00 0.00 2.83", "B 0.00 0.00 0.53", "N 1.25 -0.73 0.20", "N 0.00 1.45 0.20", "N -1.26 -0.73 0.20"]}], "lowest_neutral_shapes_of_the_search": [{"method": "r²SCAN+rVV10, roughly, in the small cell", "above_the_lowest_eV": 0.0, "net_spin_μB": 1, "structure": "One Au lies 2.44 Å from the sheet's middle plane, in line with a site of N along the normal, with 1 N at 2.40 Å."}, {"method": "r²SCAN+rVV10, roughly, in the small cell", "above_the_lowest_eV": 0.1, "net_spin_μB": 1, "structure": "One Au lies 2.55 Å from the sheet's middle plane, in line with a site of B along the normal, with 1 B at 2.51 Å."}], "run_times": ["r²SCAN+rVV10 single point in our DFT code (50 atoms): 9 s on 4 vCPUs (AMD EPYC).", "r²SCAN+rVV10 rough relaxations of the search, up to eight in turn, in our DFT code, 16 runs (51 atoms): 22 to 6,373 s each on 4 vCPUs (AMD EPYC, Intel Xeon).", "relaxations with a learned potential, and not DFT (51 atoms): 8 s on one shared H100.", "relaxations with the learned potential PET-MAD, and not DFT (51 atoms): 70 s on 16 vCPUs (Intel Xeon).", "r²SCAN+rVV10 single point in our DFT code, 5 runs (162 to 163 atoms): 28 to 67 s each on 16 vCPUs (AMD EPYC).", "r²SCAN+rVV10 relaxation in our DFT code, 8 runs (163 atoms): 50 to 675 s each on 16 vCPUs (AMD EPYC, Intel Xeon).", "HSE06 single point in our DFT code (162 atoms): 16 s on one H200.", "HSE06 relaxation in our DFT code, 6 runs (163 atoms): 11 to 36 s each on one H200.", "HSE06 relaxation in our DFT code, 2 runs (163 atoms): 146 to 465 s each on 16 vCPUs (AMD EPYC).", "HSE06 search for a lower electronic state in our DFT code, 3 runs (163 atoms): 28 to 38 s each on one H200.", "r²SCAN+rVV10 search for a lower electronic state in our DFT code, 3 runs (163 atoms): 104 to 198 s each on 16 vCPUs (AMD EPYC).", "screened hybrid single point in our DFT code (162 atoms): 33 s on one H200.", "screened hybrid single point with a search for a lower electronic state in our DFT code, 3 runs (163 atoms): 41 to 90 s each on one H200.", "rev-vdW-DF2 single point in our DFT code (162 atoms): 27 s on 16 vCPUs (AMD EPYC).", "rev-vdW-DF2 relaxation with a search for a lower electronic state in our DFT code, 3 runs (163 atoms): 50 to 119 s each on 16 vCPUs (AMD EPYC).", "r²SCAN+rVV10 spin–orbit single point in our DFT code (162 atoms): 14 s on one H200.", "r²SCAN+rVV10 spin–orbit single point with a search for a lower electronic state in our DFT code, 3 runs (163 atoms): 18 to 25 s each on one H200."]}